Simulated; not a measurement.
{"material": "amorphous Al₀.₈Sn₀.₂O₁.₆ on GaN", "family": "amorphous insulators on GaN and silicon carbide", "design": {"channel": "GaN", "host": "Al", "guest": "Sn", "share": 0.2, "nitrogen": 0}, "what": "one cell of amorphous Al₀.₈Sn₀.₂O₁.₆", "formula": "Al36Sn9O72", "method": "Quenched from the melt with the learned potential PET-MAD, which also gave the vibrations, and relaxed with its cell in r²SCAN (our DFT code). The gap with vibrations is from one snapshot, so its difference from the gap at rest is noisy. A gap is at Γ. It passes over one filled level for every 20 anions, and up to as many empty ones that are spread over fewer than ten atoms. Our DFT code is version 0.2.0, and VASP is version 6.6.1, in our patched build r10. PET-MAD gives forces in two ways, as the gradient of its energy and by a quicker direct prediction, which needn't agree with it. This cell was quenched with the gradient, and the glasses in the method's own check against measurements with the direct forces. The optical permittivity is from r²SCAN in VASP.", "check_against_measurements": {"summary": "Barriers for holes were compared with 18 photoemission values from three groups, mostly of simple oxides on GaN. A change of insulator within one group's values was 0.63 eV off, against 1.03 eV for predicting no change, but among the metal oxides alone it was hardly better than predicting no change. Barriers for electrons failed the same check (1.6 eV off, no better than no change), and oxynitrides, the interface's own dipole and the other properties are unchecked.", "properties": {"barrier for holes": {"bar": "missed, with an error in a change of 0.63 eV, where 0.5 was allowed and predicting no change gives 1.03", "least_change_taken_as_resolved": "0.65 eV"}}, "failed": {"barrier for electrons": "an error in a change of 1.63 eV, against a bar of 0.50 and 1.60 for predicting no change"}}, "known_limit": "Against 12 measured cases on GaN and SiC, ten of this method's conduction edges were within about 0.8 eV, as often high as low. MgO's was about 3 eV too low, and that of an oxide of Al and Ti 1.5 eV too high. So a change in the barrier for electrons between insulators was no better than predicting none.", "caveats": ["By our own rule, a cell is partly crystallised if its cations' strongest Bragg peak is over half a perfect crystal's. Glassy ones have 0.15 to 0.4 of it, and some lie between.", "The hybrid's gaps of these glasses can miss those of real films by about 2 eV either way. Silica's is 9.9 eV against a measured 8.9 (Afanas'ev and Stesmans, 2000), and MgO's barriers on GaN are 2.3 eV for holes and 0.1 for electrons, against a measured 1.2 and 2.8 (Supardan and colleagues, 2019)."], "quench_ps": 13.8, "partly_crystallised": false, "density_g_cm3": 3.842, "optical_permittivity_zz": 2.996, "gap_ev": {"r2scan": 3.158, "hse06": 4.247, "dielectric_dependent_pbe0": 5.835, "dielectric_dependent_pbe0_with_vibrations": 5.517}, "cations": {"Al": {"anions_around": 4.472, "median_bond_angstrom": 1.802}, "Sn": {"anions_around": 5.444, "median_bond_angstrom": 2.051}}, "largest_force_left_ev_angstrom": 0.061, "structure_from_learned_potential": {"lattice_angstrom": [[11.154, 0.0, 0.0], [0.0, 11.154, 0.0], [0.0, 0.0, 11.154]], "sites_fractional": [["O", 0.186, 0.6251, 0.8225], ["Al", 0.1048, 0.8873, 0.5731], ["O", 0.4745, 0.6016, 0.6402], ["O", 0.8796, 0.9454, 0.8624], ["Al", 0.3996, 0.6746, 0.113], ["O", 0.3472, 0.8176, 0.0492], ["Al", 0.26, 0.3118, 0.7719], ["O", 0.008, 0.0759, 0.0133], ["O", 0.5362, 0.0753, 0.117], ["Al", 0.1415, 0.1558, 0.9992], ["O", 0.2352, 0.8798, 0.257], ["O", 0.5115, 0.8451, 0.648], ["O", 0.161, 0.42, 0.4911], ["O", 0.0008, 0.216, 0.5312], ["O", 0.0704, 0.0137, 0.6725], ["O", 0.1704, 0.2077, 0.3598], ["O", 0.9273, 0.8796, 0.1043], ["O", 0.5776, 0.3876, 0.6026], ["Al", 0.4431, 0.4611, 0.5431], ["Al", 0.9778, 0.848, 0.9569], ["O", 0.1382, 0.8535, 0.9767], ["O", 0.5186, 0.4716, 0.8487], ["O", 0.9079, 0.6625, 0.1698], ["O", 0.8396, 0.3695, 0.6252], ["O", 0.9822, 0.5147, 0.3965], ["Al", 0.8815, 0.6842, 0.6245], ["Sn", 0.5679, 0.4815, 0.0236], ["O", 0.1019, 0.3903, 0.7428], ["Al", 0.6864, 0.3002, 0.3475], ["Al", 0.2439, 0.7344, 0.9366], ["O", 0.7395, 0.5971, 0.6097], ["Al", 0.6057, 0.7012, 0.6344], ["O", 0.2897, 0.4134, 0.9037], ["Al", 0.7859, 0.3001, 0.1008], ["Al", 0.361, 0.8459, 0.7066], ["O", 0.3403, 0.999, 0.7572], ["O", 0.7374, 0.4393, 0.4046], ["Al", 0.6397, 0.7223, 0.9597], ["O", 0.2391, 0.2086, 0.6283], ["Sn", 0.7258, 0.9145, 0.7705], ["O", 0.2635, 0.6182, 0.052], ["O", 0.6395, 0.3293, 0.0569], ["O", 0.4866, 0.5177, 0.3958], ["Al", 0.8882, 0.1092, 0.9164], ["O", 0.9451, 0.704, 0.9067], ["Al", 0.9363, 0.1027, 0.633], ["O", 0.4534, 0.5076, 0.1597], ["Al", 0.241, 0.2815, 0.4867], ["O", 0.9684, 0.8074, 0.5622], ["Al", 0.4743, 0.178, 0.2095], ["Al", 0.308, 0.7653, 0.3457], ["O", 0.9043, 0.024, 0.4712], ["O", 0.4338, 0.719, 0.262], ["O", 0.7181, 0.59, 0.9982], ["O", 0.5307, 0.0878, 0.6201], ["Al", 0.2365, 0.9124, 0.1008], ["Al", 0.8274, 0.8774, 0.4871], ["O", 0.8727, 0.2693, 0.9726], ["O", 0.1492, 0.9915, 0.4512], ["O", 0.6694, 0.2722, 0.7962], ["O", 0.2286, 0.0702, 0.1024], ["O", 0.6816, 0.6443, 0.2474], ["Al", 0.1454, 0.5275, 0.3709], ["Sn", 0.8389, 0.5542, 0.2981], ["O", 0.7261, 0.1872, 0.4501], ["O", 0.6689, 0.9549, 0.4658], ["O", 0.78, 0.9819, 0.246], ["Sn", 0.8308, 0.3305, 0.8075], ["O", 0.3629, 0.2902, 0.1745], ["O", 0.1897, 0.1766, 0.8522], ["Al", 0.5314, 0.8789, 0.4936], ["Al", 0.0535, 0.5332, 0.8138], ["Al", 0.638, 0.0081, 0.0283], ["O", 0.6758, 0.8464, 0.0539], ["O", 0.4253, 0.2328, 0.7928], ["O", 0.5447, 0.2939, 0.2939], ["O", 0.3722, 0.3484, 0.442], ["O", 0.7813, 0.077, 0.0341], ["O", 0.5832, 0.7314, 0.468], ["Al", 0.5523, 0.6465, 0.3406], ["Al", 0.5357, 0.3403, 0.7555], ["Al", 0.2844, 0.989, 0.3651], ["Sn", 0.8967, 0.5635, 0.0151], ["O", 0.7636, 0.8085, 0.6252], ["O", 0.8345, 0.7668, 0.3734], ["O", 0.5962, 0.0092, 0.8646], ["Sn", 0.2119, 0.4444, 0.0671], ["O", 0.9252, 0.1784, 0.7754], ["O", 0.3682, 0.7433, 0.8272], ["O", 0.8486, 0.4403, 0.1513], ["O", 0.9921, 0.577, 0.6576], ["O", 0.1443, 0.2775, 0.0996], ["O", 0.9705, 0.103, 0.2692], ["O", 0.2271, 0.4634, 0.2501], ["Al", 0.2394, 0.198, 0.2128], ["Al", 0.049, 0.1125, 0.4085], ["Al", 0.4774, 0.0861, 0.7663], ["Al", 0.9051, 0.0323, 0.1386], ["O", 0.5069, 0.6549, 0.0004], ["O", 0.2334, 0.8251, 0.6248], ["O", 0.0604, 0.4957, 0.9836], ["O", 0.7786, 0.0506, 0.661], ["O", 0.3463, 0.4207, 0.6749], ["O", 0.3609, 0.1041, 0.2981], ["O", 0.3866, 0.8864, 0.4295], ["Al", 0.7174, 0.4492, 0.5642], ["Al", 0.4148, 0.4063, 0.2887], ["O", 0.6545, 0.753, 0.8081], ["O", 0.7803, 0.2297, 0.2423], ["Al", 0.6664, 0.0883, 0.5546], ["Sn", 0.3621, 0.5621, 0.7886], ["Al", 0.206, 0.0841, 0.7228], ["Al", 0.8193, 0.1015, 0.3422], ["Sn", 0.0121, 0.4054, 0.5829], ["Sn", 0.7899, 0.8046, 0.2029], ["O", 0.8875, 0.4913, 0.8437], ["O", 0.2111, 0.6632, 0.4004]]}, "structure_after_r2scan": {"lattice_angstrom": [[11.097, -0.019, -0.15], [-0.019, 11.308, -0.019], [-0.15, -0.019, 10.995]], "sites_fractional": [["O", 0.1862, 0.6223, 0.8191], ["Al", 0.104, 0.8907, 0.5729], ["O", 0.4733, 0.6026, 0.6405], ["O", 0.8762, 0.9442, 0.86], ["Al", 0.3978, 0.6756, 0.1124], ["O", 0.3458, 0.8174, 0.0494], ["Al", 0.2624, 0.3124, 0.7728], ["O", 0.0079, 0.0725, 0.0113], ["O", 0.5374, 0.0764, 0.1189], ["Al", 0.139, 0.1563, 0.9973], ["O", 0.2318, 0.8804, 0.2545], ["O", 0.5136, 0.8472, 0.6499], ["O", 0.163, 0.4195, 0.4918], ["O", 0.998, 0.2162, 0.5285], ["O", 0.071, 0.016, 0.6724], ["O", 0.1711, 0.2092, 0.3596], ["O", 0.9294, 0.8786, 0.1049], ["O", 0.5788, 0.3907, 0.6063], ["Al", 0.4436, 0.4617, 0.5443], ["Al", 0.9753, 0.8489, 0.9543], ["O", 0.1367, 0.853, 0.9707], ["O", 0.5201, 0.4722, 0.8501], ["O", 0.9078, 0.6634, 0.1728], ["O", 0.8398, 0.3695, 0.6235], ["O", 0.9833, 0.5113, 0.3963], ["Al", 0.8823, 0.6861, 0.6287], ["Sn", 0.57, 0.4841, 0.0275], ["O", 0.0996, 0.3879, 0.7417], ["Al", 0.6898, 0.2986, 0.3479], ["Al", 0.242, 0.7338, 0.9338], ["O", 0.74, 0.598, 0.6115], ["Al", 0.6064, 0.7002, 0.6377], ["O", 0.2918, 0.4149, 0.9045], ["Al", 0.7909, 0.3038, 0.1016], ["Al", 0.3628, 0.8494, 0.7082], ["O", 0.3418, 0.0016, 0.7584], ["O", 0.7388, 0.438, 0.4047], ["Al", 0.6377, 0.7218, 0.9607], ["O", 0.2407, 0.21, 0.6286], ["Sn", 0.7187, 0.9137, 0.7688], ["O", 0.261, 0.6189, 0.0517], ["O", 0.6431, 0.3342, 0.059], ["O", 0.4884, 0.5163, 0.3973], ["Al", 0.8847, 0.1068, 0.9141], ["O", 0.9393, 0.7065, 0.9051], ["Al", 0.9346, 0.1021, 0.6305], ["O", 0.4506, 0.5047, 0.1585], ["Al", 0.2434, 0.2834, 0.4873], ["O", 0.9682, 0.8092, 0.5674], ["Al", 0.4736, 0.1775, 0.2104], ["Al", 0.3044, 0.7659, 0.344], ["O", 0.9035, 0.0229, 0.4723], ["O", 0.4308, 0.7168, 0.2641], ["O", 0.7187, 0.5922, 0.9988], ["O", 0.529, 0.0911, 0.6205], ["Al", 0.2358, 0.9134, 0.0969], ["Al", 0.8256, 0.8789, 0.4907], ["O", 0.875, 0.2652, 0.9747], ["O", 0.1499, 0.9938, 0.4506], ["O", 0.673, 0.2723, 0.7981], ["O", 0.2284, 0.0699, 0.1005], ["O", 0.6795, 0.6399, 0.2483], ["Al", 0.1476, 0.5261, 0.3708], ["Sn", 0.8372, 0.5531, 0.2972], ["O", 0.725, 0.1828, 0.4486], ["O", 0.6652, 0.9534, 0.465], ["O", 0.7797, 0.9811, 0.2438], ["Sn", 0.8365, 0.3288, 0.8071], ["O", 0.362, 0.2883, 0.1731], ["O", 0.1916, 0.179, 0.8519], ["Al", 0.5311, 0.8748, 0.4922], ["Al", 0.0549, 0.5286, 0.8117], ["Al", 0.6372, 0.0065, 0.0315], ["O", 0.6734, 0.8457, 0.0558], ["O", 0.4279, 0.2351, 0.7959], ["O", 0.5456, 0.2931, 0.2954], ["O", 0.3741, 0.3483, 0.4424], ["O", 0.781, 0.073, 0.0313], ["O", 0.5821, 0.73, 0.4701], ["Al", 0.5516, 0.6439, 0.3418], ["Al", 0.5386, 0.341, 0.7591], ["Al", 0.2841, 0.9889, 0.3644], ["Sn", 0.8986, 0.5671, 0.0135], ["O", 0.7628, 0.8073, 0.6272], ["O", 0.8324, 0.7692, 0.3761], ["O", 0.5934, 0.0079, 0.8656], ["Sn", 0.2157, 0.4436, 0.0674], ["O", 0.9247, 0.1766, 0.7744], ["O", 0.367, 0.7439, 0.8262], ["O", 0.8542, 0.4428, 0.1502], ["O", 0.991, 0.5755, 0.6559], ["O", 0.1435, 0.2777, 0.097], ["O", 0.9707, 0.1017, 0.2688], ["O", 0.2306, 0.4612, 0.2519], ["Al", 0.2388, 0.1975, 0.2124], ["Al", 0.0515, 0.1151, 0.4092], ["Al", 0.478, 0.0901, 0.7677], ["Al", 0.9062, 0.0298, 0.1372], ["O", 0.506, 0.6544, 0.0025], ["O", 0.234, 0.8284, 0.6232], ["O", 0.0617, 0.4982, 0.9841], ["O", 0.7766, 0.047, 0.6601], ["O", 0.3461, 0.4216, 0.675], ["O", 0.3612, 0.1035, 0.2992], ["O", 0.3851, 0.8851, 0.4289], ["Al", 0.7171, 0.4521, 0.5657], ["Al", 0.4151, 0.4047, 0.2892], ["O", 0.6522, 0.7515, 0.8082], ["O", 0.7847, 0.2317, 0.2429], ["Al", 0.6625, 0.0868, 0.5523], ["Sn", 0.3629, 0.5635, 0.7874], ["Al", 0.2077, 0.0868, 0.7223], ["Al", 0.8196, 0.1007, 0.3408], ["Sn", 0.0104, 0.4065, 0.5767], ["Sn", 0.7935, 0.8051, 0.2035], ["O", 0.887, 0.49, 0.8432], ["O", 0.2091, 0.6629, 0.397]]}, "run_times": ["r²SCAN and HSE06 on the channel's crystal in our DFT code (4 atoms): 11 s on 16 vCPUs (Intel Xeon).", "melt and quench of the insulator on the channel with PET-MAD, 10 runs (307 atoms): 689 to 3,049 s each on 16 vCPUs (AMD EPYC, Intel Xeon).", "r²SCAN relaxation of the stack in our DFT code, 10 runs (397 atoms): 289 to 475 s each on 16 vCPUs (AMD EPYC, Intel Xeon).", "melt, quench and vibrations of the glass with PET-MAD, on its energy's gradient, 6 runs (117 atoms): 5,423 to 5,804 s each on 4 vCPUs (AMD EPYC).", "r²SCAN relaxation of the glass in our DFT code, 6 runs (117 atoms): 84 to 351 s each on 16 vCPUs (AMD EPYC, Intel Xeon).", "levels of the glass in our DFT code, once with HSE06 and twice with dielectric-dependent PBE0, 6 runs (117 atoms): 170 to 510 s each on 16 vCPUs (AMD EPYC, Intel Xeon)."]}